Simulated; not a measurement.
{"formula": "W2Mn3Si", "space_group": "P6_3/mmc", "property": "orbital make-up of the electronic states", "method": {"name": "r²SCAN, with Löwdin's projections of the states", "program": "our DFT code", "known_error": "In our tests on 61 crystals, our DFT code and VASP agreed within 0.05 eV on a centre and 1 point on a share nine times in ten, but another choice of orbitals often changes a share by 10 to 60% of itself, and typically moves a centre by 0.1 eV, or by 0.3 for an early metal's d and 0.7 for a metal's p."}, "notes": ["Our DFT code projects the states on free atoms' orbitals, made orthogonal by Löwdin's method, and our own script averages over energy, so counts and shares are approximate.", "A shell's centre is the mean energy of the middle 80% of its filled states, over all its element's atoms, and its marks are the means around their 10% and 90% points. Its count includes its share of the bonds, so a formally empty shell has one too.", "Energies are from the Fermi level, and states are counted down to −12 eV, or −17 for W 5d and Si 3p. A shell may have gaps between its marks, so its centre is a mean and needn't be a level. Weight in a distant band can pull a mark far out, and the centre too.", "Densities of states are of both spins, and are converged to about 5%, except beside narrow peaks and in dips. Those at the Fermi level are averaged over about 0.1 eV, so beside a steep edge they take in its tail.", "The rest of the states lies in shells that aren't named, such as most elements' outer s, or in no orbital, as between the atoms. Most metals' empty p shells aren't projected on, so their neighbours' counts and shares take in part of that weight.", "These states are calculated without spin–orbit coupling, which would split W 5d.", "The remaining notes are on the crystal's structure and ground state.", "r²SCAN can give a metal moments that are too large, or that the real one lacks, and can choose the wrong order."], "values": {"filled_shells": {"W 5d": {"electrons_per_atom": 5.0, "centre_eV": -2.84, "lower_mark_eV": -5.4, "upper_mark_eV": -0.7}, "Mn 3d": {"electrons_per_atom": 5.9, "centre_eV": -2.28, "lower_mark_eV": -4.6, "upper_mark_eV": -0.6}, "Si 3p": {"electrons_per_atom": 3.1, "centre_eV": -4.58, "lower_mark_eV": -6.8, "upper_mark_eV": -1.5}}, "states_at_the_fermi_level_per_eV_per_atom": 0.45, "mean_states_per_eV_per_atom_in_ranges_from_the_fermi_level": {"−1.5 to 0 eV": 0.99, "−0.3 to 0 eV": 0.58, "0 to 0.3 eV": 0.55, "0 to 1.5 eV": 0.76}, "shares_at_the_fermi_level_percent": {"Mn 3d": 56, "W 5d": 34, "Si 3p": 2, "the rest": 8}, "states_at_the_fermi_level_per_eV_per_atom_of_its_element": {"W 5d": 0.46, "Mn 3d": 0.5, "Si 3p": 0.064}}, "structure": {"cell": {"a": 4.759, "c": 7.762}, "sites": [["W", "4f", "1/3", "2/3", 0.0624], ["Mn", "6h", 0.8294, 0.6588, 0.25], ["Si", "2a", 0, 0, 0]], "relaxed_in": "r²SCAN", "starting_structure": "a calculated one from the Materials Project"}, "ground_state": {"method": "r²SCAN", "program": "our DFT code", "energy_above_hull_meV_per_atom": 48, "magnetic_order": "antiferromagnetic"}, "notes_on_the_results": {"notes": ["Within 1.5 eV of the Fermi level the density of states, per eV and atom and averaged over about 0.1 eV, is highest (1.50) at −1.40 eV. Within 1.5 eV of the Fermi level it is lowest (0.45) at +0.05 eV."]}, "run_times": {"this_property": ["Our DFT code, r²SCAN single point with density of states (12 atoms, 405 k-points, 2,304-point k-mesh for the density of states, spin-polarised): 51 s on 16 vCPUs (AMD EPYC)."]}}